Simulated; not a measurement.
{"formula": "Li4Dy3TmTe8", "space_group": "R-3m", "property": "relaxed structure and formation energy", "method": {"name": "r²SCAN+rVV10", "program": "our DFT code"}, "notes": ["A learned potential took the relaxation's first steps, and DFT finished it. No distortion of lower symmetry was looked for, except any that an order of spins or orbitals brings, so the crystal may be unstable against one.", "The values with spin–orbit coupling rest on a further run, with no atom moved. All the others leave it out. In our tests on six compounds, our DFT code and VASP differed by 0.01 eV per atom on average in the coupling's effect on the formation energy.", "The hull is built from a list of measured and predicted phases of these elements, in the same method. Most of those were relaxed by a learned potential and then loosely by DFT, which in a few left the potential's cell as it was.", "A label such as Li1 counts that element's sites, in the structure's order.", "The formation energy is relative to bcc Li, hcp Dy (taken without spin, though weak 5d moments would lower that metal by about 20 meV per atom in r²SCAN with 4f frozen), hcp Tm (taken without spin, though weak 5d moments would lower that metal by about 25 meV per atom in r²SCAN with 4f frozen) and trigonal Te.", "Our list of phases has no other structure of this formula, so none was compared.", "Dy and Tm are calculated as trivalent, with their 4f electrons held in the core, so those moments and levels are left out. Their PAW files are pslibrary's, regenerated with an added f projector that was set by agreement with VASP.", "Holding 4f in the core leaves false steps in formation energy from one lanthanide to the next. The energy above the hull mostly cancels these steps. A frozen 4f shell overstates the lanthanides' contraction. In our r²SCAN tests against measured cells, insulators' volumes were typically 2% too large with Pr or Nd and 1 to 2% too small with Dy to Tm, against 0.5% too large with Y, La or Lu. Tm's empty 4f level may really lie below the conduction band, and narrow the gap.", "The gap in r²SCAN+rVV10 is typically 20 to 30% too narrow, by our tests.", "With spin–orbit coupling a gap in r²SCAN+rVV10 is usually too narrow, so it needn't be nearer the real one than the gap without.", "Its values with spin–orbit coupling are our DFT code's without it, plus the changes that VASP finds in r²SCAN, since our DFT code can't add it with our PAW files that hold 4f electrons in the core."], "caution": "Some of these results are doubtful; see the notes after them.", "values": {"formation_energy_eV_per_atom": -1.519, "energy_above_hull_meV_per_atom": 1, "band_gap_eV": 1.24, "density_g_per_cm3": 6.3, "volume_Å3_per_atom": 28.1, "magnetic_order_without_4f_moments": "none", "formation_energy_with_spin_orbit_eV_per_atom": -1.505, "band_gap_with_spin_orbit_eV": 0.94, "dimensions_of_bonding": 3, "is_polar": false, "nearest_neighbours_Å": {"Li–Te": 3.02, "Tm–Te": 3.04, "Dy–Te": 3.06}, "neighbours": {"Li1": "6 Te at 3.04 Å [LiTe₆ octahedron]", "Li2": "6 Te at 3.02 Å [LiTe₆ octahedron]", "Dy": "6 Te at 3.06 Å [DyTe₆ octahedron]", "Tm": "6 Te at 3.04 Å [TmTe₆ octahedron]", "Te1": "3 Li at 3.02 Å and 3 Dy at 3.06 Å", "Te2": "3 Li (2 at 3.02 and 1 at 3.04 Å), 1 Tm at 3.04 Å and 2 Dy at 3.06 Å"}, "lowest_mixture_of_other_formulas": [{"formula": "LiDyTe2", "space_group": "R-3m", "share_of_atoms": 0.75, "formation_energy_eV_per_atom": -1.525, "structure_is_by_analogy": true}, {"formula": "LiTmTe2", "space_group": "P-3m1", "share_of_atoms": 0.25, "formation_energy_eV_per_atom": -1.508, "structure_is_from": "Alexandria"}], "energy_above_that_mixture_meV_per_atom": 1}, "structure": {"cell": {"a": 8.607, "c": 21.025}, "sites": [["Li", "3a", 0, 0, 0], ["Li", "9e", 0.5, 0, 0], ["Dy", "9d", 0.5, 0, 0.5], ["Tm", "3b", 0, 0, 0.5], ["Te", "6c", 0, 0, 0.2517], ["Te", "18h", 0.1653, 0.8347, 0.5845]], "relaxed_in": "r²SCAN+rVV10", "before_relaxation": {"source": "a calculated one from the Alexandria database", "space_group": "R-3m", "cell": {"a": 8.666, "c": 21.156}, "sites": [["Li", "3a", 0, 0, 0], ["Li", "9e", 0.5, 0, 0], ["Dy", "9d", 0.5, 0, 0.5], ["Tm", "3b", 0, 0, 0.5], ["Te", "6c", 0, 0, 0.2519], ["Te", "18h", 0.1654, 0.8346, 0.5847]]}}, "notes_on_the_results": {"notes": ["Through its 6 Te, Li1 shares edges with 6 Li and 6 Dy, and corners with 6 Tm. Through its 6 Te, Li2 shares edges with 6 Li, 4 Dy and 2 Tm, and corners with 6 Dy. Through its 6 Te, Dy shares edges with 6 Li, 4 Dy and 2 Tm, and corners with 6 Li. Through its 6 Te, Tm shares edges with 6 Li and 6 Dy, and corners with 6 Li.", "No moments survive from a start with parallel spins.", "Whether the band gap is direct is left open, since the calculated cell is nearly 4 copies of a smaller one, whose bands it folds together.", "In VASP's r²SCAN, the gap with spin–orbit coupling is 0.97 eV, against 1.27 eV without it. Its band edges weren't searched for again with spin–orbit coupling, so its gap with that may be too wide."], "on_the_method": {"known_error": "On compounds with a large volume per atom in our tests, it missed measured formation enthalpies by 0.06 eV per atom and volumes by 1.7% on average. Its competing phases and elements may have used any of our builds. Put on one zero, their energies agreed within 0.13 meV per atom in nine of ten, but about one magnetic run in fifty ended in another state."}}, "run_times": {"relaxation_and_ground_state": ["The learned potential PET-OMat, first guess at the structure, which DFT may not use (16 atoms): 8 s on 4 vCPUs (AMD EPYC).", "Our DFT code, r²SCAN+rVV10 single point, 2 runs (16 atoms): 45 s (3×3×3 k-mesh, spin-polarised) and 57 s (108 k-points) on 4 vCPUs (Intel Xeon).", "Our DFT code, r²SCAN+rVV10 relaxation (16 atoms, 3×3×3 k-mesh, 5 steps): 7 s on 16 vCPUs (Intel Xeon).", "Our DFT code, r²SCAN+rVV10 single point with band energies (16 atoms, 3×3×3 k-mesh, bands at 35 k-points): 19 s on 16 vCPUs (Intel Xeon).", "Our DFT code, r²SCAN+rVV10 single point with band energies (16 atoms, 3×3×3 k-mesh, bands at 3 k-points): 27 s on 4 vCPUs (Intel Xeon)."]}}